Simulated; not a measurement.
{"title": "Diffusion of Ru through NbB₂, by Nb vacancies", "series": ["Guests in NbB₂, on the Nb site", "Ru in conducting borides, oxides and phosphides, on a metal's site"], "method": "Plane-wave PAW DFT in our DFT code, in a neutral periodic cell of the ideal crystal, of fixed size, at 0 K, with no zero-point energy or spin–orbit coupling. The learned potential PET-OMat-S 1.0 proposed starting structures, and gives none of the values. r²SCAN relaxed them with quicker settings: a 2×2×2 k-mesh, a smearing of 0.2 eV, coarser grids, larger cores for a host's late metals, and plane waves that fade out around 390 eV. r²SCAN's energies are single points at those structures, on a 6×6×5 mesh (interpolated from a coarser one) with that cutoff at 450 eV and a search for lower electronic and magnetic states, and are extrapolated from a smearing of 0.1 eV to none. PBEsol, RPBE and optB86b-vdW gave single points on the coarse mesh, with spin only where r²SCAN has moments and with those structures stretched to each one's own lattice, and take r²SCAN's correction for the mesh. HSE06 did likewise at r²SCAN's lattice, for r²SCAN's lowest form and highest saddle alone, though a hybrid on so coarse a mesh is unreliable in a conductor.", "search": "The potential found 12 forms and tried 90 paths between them. r²SCAN then made 20 relaxations, screened the saddles that could matter by single points, and made 11 climbing-image elastic bands, from bent starts. No saddle's vibrations were calculated. The search allows one vacancy, within 5.6 Å of the guest, and at most one host atom on a wrong site, so it leaves out clusters of vacancies. This is diffusion through the perfect lattice, while in a real film grain boundaries are often much faster.", "definitions": "The migration barrier is the highest saddle of the lowest path found on which the guest can travel without end, over the defect's lowest form. The pair has to travel as a whole, so the vacancy must also get round the guest, or leave it and come back. A binding energy is positive where the two attract. The activation energies are the highest saddle over the lone guest on its site, with and without the cost of making the vacancy, and hold at low temperature while few guests are paired. But where a vacancy costs less than the binding energy, most guests on these sites are paired in equilibrium, so the one with equilibrium vacancies counts from the pair, and equals the migration barrier. Clusters aren't allowed for. A guest that prefers another sort of site has to pay that difference too. A removed host atom joins its own pure element (body-centred cubic Nb; α-rhombohedral B), so energies for different sites aren't for one equilibrium. A relaxation volume is by how much the defect would swell the crystal at a fixed shape (which the bulk modulus also assumes), and directions are on the conventional cell's three axes.", "known_errors": "Against measurements, the main method's activation energies with equilibrium vacancies, taken at a pure element's chemical potential or midway between the two and not at these records' narrower limits, were 51% off on average (2.25 eV, and at worst 101% too high, for Mo in MoSi₂) for 10 cases in TiC, ZrC, NbC, NiAl, MoSi₂, TiSi₂, CoSi₂ and TiN, and 9 were too high. That misses our mark for the values. The other functionals erred alike. The cell's size and the search's limits explain a part. The rest, which wasn't tested, is probably that real samples are off stoichiometry, and diffuse by clusters of defects or along boundaries. So diffusion in a real film may be many decades faster. The barrier wasn't checked apart from the other terms. In tests, a final mesh 1.6 times as dense moved 9 barriers by 0.01 eV on average (0.4% of their size, and 0.03 eV at most), and 21 vacancies' formation energies by 0.03 eV on average (1.4% of their size, and 0.13 eV at most). Cells of twice the size moved 14 barriers by 0.09 eV on average (3.0% of their size, and 0.39 eV at most), and 12 vacancies' formation energies by 0.07 eV on average (2.3% of their size, and 0.29 eV at most). VASP in our DFT code's place moved 7 barriers by 0.01 eV on average (0.3% of their size, and 0.02 eV at most), and 4 vacancies' formation energies by 0.01 eV on average (0.3% of their size, and 0.02 eV at most). The search can miss a lower path or form. Of 53 routes that a test searched again, twice as hard and with other potentials, 4 ended with a saddle or a resting form over 0.1 eV lower, and 2 with one that much higher, by up to 23% of the barrier. Binding energies are less sure in proportion. The denser mesh moved 7 of them by 0.03 eV on average (9% of their size, and 0.06 eV at most), and the larger cells moved 10 by 0.04 eV (10%, and 0.14 eV at most).", "doubts": ["Some of these results are doubtful; see the notes after them."], "host": {"name": "NbB₂", "structure": "AlB₂ type", "space_group": "P6/mmm (191)", "r²SCAN lattice constants, Å": [3.102, 3.102, 3.324], "r²SCAN bulk modulus, GPa": 297, "supercell": "192 sites, at least 12.41 Å from their images", "formation energy, eV per atom": {"r²SCAN": -0.75, "PBEsol": -0.79, "RPBE": -0.71, "optB86b-vdW": -0.74}, "r²SCAN mean Bader charges, e": {"Nb": 1.42, "B": -0.71}}, "values": {"migration barrier, eV": {"r²SCAN": 4.71, "PBEsol": 5.0, "RPBE": 4.6, "optB86b-vdW": 4.67, "HSE06": 4.78}, "vacancy's formation energy, eV": {"against pure Nb": {"r²SCAN": 1.35, "PBEsol": 1.87, "RPBE": 1.36, "optB86b-vdW": 1.57}}, "binding energy of the lowest pair, eV": {"r²SCAN": -0.02, "PBEsol": -0.01, "RPBE": -0.01, "optB86b-vdW": -0.02}, "activation energy at a fixed concentration of vacancies, eV": {"r²SCAN": 4.73, "PBEsol": 5.01, "RPBE": 4.62, "optB86b-vdW": 4.69}, "r²SCAN binding energy of a pair 5.37 Å apart, eV": -0.02, "the path's highest hop that moves the guest": {"in which": "the guest moves 2.82 Å", "its top over the lowest pair, eV": {"r²SCAN": 2.71, "PBEsol": 2.87, "RPBE": 2.66, "optB86b-vdW": 2.68}}, "directions": "That barrier is for travel within the (0 0 1) plane or any equivalent. A vacancy that goes further than 5.6 Å from the guest wasn't tried, and might open more directions at that barrier.", "migration barrier in all three dimensions (an upper bound), eV": {"r²SCAN": 7.66, "PBEsol": 7.98, "RPBE": 7.37, "optB86b-vdW": 7.65}, "agreement": "r²SCAN, PBEsol, RPBE and optB86b-vdW put the migration barrier from 4.60 to 5.00 eV, a spread of 8% of r²SCAN's value."}, "rates": {"about": "Each is log₁₀ of a rate in s⁻¹, as ν exp(−E/kT) with that functional's energy. ν is 5 THz, the frequency in a sine-shaped well of the limiting hop's r²SCAN height, length and mass. That leaves out the entropy and the number of equivalent hops, which can add two or more decades, and an error of 0.1 eV is 0.75 decades at 400 °C.", "one pair's passages over the highest saddle": {"100 °C": {"r²SCAN": -50.9, "PBEsol": -54.8, "RPBE": -49.5, "optB86b-vdW": -50.4}, "400 °C": {"r²SCAN": -22.5, "PBEsol": -24.7, "RPBE": -21.8, "optB86b-vdW": -22.3}, "800 °C": {"r²SCAN": -9.4, "PBEsol": -10.8, "RPBE": -8.9, "optB86b-vdW": -9.2}}}, "the lowest form, in r²SCAN": {"form": "The guest is on a site of Nb, 0.5 Å from its centre. Empty site: Nb (5.4 Å from the guest).", "guest's nearest atoms' distances, Å": {"B": [2.18, 2.18, 2.18, 2.18, 2.18, 2.19, 2.78, 2.78, 2.78, 2.78, 2.78, 2.8]}, "guest's Bader charge, e": 0.08, "guest's Bader volume, Å³": 13.4, "guest's moment, μB": 0.0, "relaxation volume, Å³": -4.1, "atoms around the guest (x y z from it, Å)": "B 1.57 0.90 1.21; B -1.57 0.90 1.21; B 0.00 1.81 1.21; B 1.56 -0.91 1.21; B -1.56 -0.91 1.21; B 0.00 -1.83 1.20; B 0.00 1.76 -2.15; B 1.53 0.88 -2.15; B -1.53 0.88 -2.15; B -1.52 -0.89 -2.16; B 1.52 -0.89 -2.16; B 0.00 -1.78 -2.16; Nb 0.00 -0.01 2.87; Nb 1.55 2.68 -0.52; Nb -1.55 2.68 -0.52; Nb 3.10 0.00 -0.51; Nb -3.10 0.00 -0.51; Nb -1.54 -2.69 -0.51; Nb 1.54 -2.69 -0.51"}, "the highest saddle, in r²SCAN": {"on a hop in which": "an atom of Nb moves 3.08 Å", "that atom's nearest atoms' distances, Å": {"B": [2.09, 2.09, 2.33, 2.33, 2.47, 2.47, 2.47, 2.47], "Ru": [2.6]}, "guest's nearest atoms' distances, Å": {"B": [2.13, 2.13, 2.29, 2.29, 2.3, 2.3, 2.67, 2.67, 2.69, 2.69], "Nb": [2.6, 2.73, 2.73]}, "guest's Bader charge, e": -0.11, "guest's Bader volume, Å³": 13.3, "guest's moment, μB": 0.0, "relaxation volume, Å³": 2.2, "atoms around the guest (x y z from it, Å)": "B -1.10 0.62 1.72; B -1.10 0.62 -1.72; B 0.48 1.47 1.69; B 0.48 1.47 -1.69; B -1.04 -1.17 1.69; B -1.04 -1.17 -1.69; Nb 2.24 -1.32 0.00; B 2.04 0.51 1.65; B 2.04 0.51 -1.65; B 0.57 -2.04 1.66; B 0.57 -2.04 -1.66; Nb -1.12 2.49 0.00; Nb -2.72 -0.28 0.00; Nb 2.03 2.31 0.00; Nb -0.99 -2.92 0.00; B 2.05 -1.20 2.07; B 2.05 -1.20 -2.07; B -2.64 1.52 1.68; B -2.64 1.52 -1.68; Nb 0.47 -0.28 3.44; Nb 0.47 -0.28 -3.44"}, "path": {"about": "Energies here are r²SCAN's with the quicker settings, over form A, which is the lowest with the final ones. These hops can be repeated without end, and each round advances the guest by 1.55 Å along [1 1 0] on average.", "forms": {"A": {"energy, eV": 0.0, "form": "The guest is on a site of Nb, 0.5 Å from its centre. Empty site: Nb (5.4 Å from the guest)."}, "B": {"energy, eV": 0.12, "form": "The guest is on a site of Nb, 0.4 Å from its centre. Empty site: Nb (3.0 Å from the guest)."}}, "hops": [{"from": "B", "to": "B", "in which": "an atom of Nb moves 3.08 Å", "top, eV": 4.71}, {"from": "B", "to": "B", "in which": "the guest moves 2.82 Å", "top, eV": 2.67}]}, "notes_on_the_results": {"doubts": ["In r²SCAN this ideal crystal would gain by forming vacancies at any chemical potentials, so a real one probably differs from it, and nothing is given for an equilibrium.", "A host atom's hop limits the path, and atoms can take wrong sites well under its top. Cycles with two host atoms on wrong sites weren't tried, so the barrier is an upper bound.", "The search stopped with hops still untried that might give a lower path."]}, "run_times": ["r²SCAN relaxation of the perfect supercell, in our DFT code (192 atoms): 84 s on 16 vCPUs (AMD EPYC).", "r²SCAN single points at the full cutoff, on the fine mesh with a search for lower electronic states, and on the coarse mesh, in our DFT code, 7 runs (191 to 192 atoms): 622 to 1,527 s each on 16 vCPUs (AMD EPYC, Intel Xeon).", "single points in PBEsol, RPBE, optB86b-vdW, in our DFT code, 4 runs (191 to 192 atoms): 172 to 4,098 s each on 8 vCPUs (AMD EPYC, Intel Xeon).", "relaxations of a reference crystal or molecule in each functional, in our DFT code, 8 runs (1 to 36 atoms): 4 to 37 s each on 8 vCPUs (AMD EPYC).", "a search for forms and paths with the learned potential PET-OMat-S 1.0, which only proposes structures (191 atoms): 2,253 s on 8 vCPUs (AMD EPYC).", "a stretch of the search for the lowest path, which is many r²SCAN relaxations and elastic bands, in our DFT code, 10 runs (191 atoms): 3 to 9,852 s each on 16 vCPUs (AMD EPYC, Intel Xeon).", "single points in HSE06, in our DFT code (191 atoms): 1,423 s on 32 vCPUs (AMD EPYC).", "a search for single sites' forms with the learned potential PET-OMat-S 1.0, which only proposes structures, 2 runs (191 to 192 atoms): 150 to 722 s each on 4 vCPUs (AMD EPYC).", "r²SCAN relaxations of one site, in our DFT code, 2 runs (191 to 192 atoms): 99 to 478 s each on 8 vCPUs (AMD EPYC)."]}